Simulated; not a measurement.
{"formula": "NaCrSi2O6", "space_group": "C2/c", "property": "dielectric response", "method": {"name": "r²SCAN+U (U = 1 eV on Cr) finite displacements for the vibrations and the Born charges, by forces and Berry phases, and HSE06 perturbation theory for the electronic permittivity, at 0 K, in its magnetic order", "program": "dft", "known_error": "In our tests of this method on magnetic insulators in which HSE06 gave a value, most of them with a U, the electronic permittivity was typically 5% from the measured one (12 crystals, whose mean errors reached 10%), and the static one typically 7% (15, many measured at room temperature, whose mean errors reached 21%)."}, "notes": ["Perturbation theory here doesn't take r²SCAN with spin, so the electronic permittivity is HSE06's, on the same structure.", "The indices and the reflectance, at normal incidence, hold well below the gap and above the vibrations, and the polarisability is by Clausius and Mossotti's relation. A single permittivity is a mean over directions, and the single index and the reflectance follow from the mean electronic permittivity. The principal indices are listed lowest first, and the birefringence is their spread.", "Tensors have x along a and y in the plane of a and b, and a Born tensor is that of the atom at its site's listed position, with a row for each direction of the field. An element's sites are numbered in the structure's order.", "The listed frequencies are harmonic, at Γ and transverse, with each degenerate set given once. Stability away from Γ wasn't calculated.", "The remaining notes are on the crystal's structure and ground state.", "In our tests on oxides, the gap in r²SCAN with a U missed measured ones by 0.5 eV on average, and was about as often too wide as too narrow.", "r²SCAN+U can choose the wrong magnetic order, or give one to a crystal that really has none."], "caution": "The crystal's structure or ground state is in some doubt; see the notes after the results.", "values": {"static_permittivity": 7.05, "electronic_permittivity": 3.08, "ionic_permittivity": 3.97, "refractive_index": 1.75, "principal_refractive_indices": [1.745, 1.76, 1.76], "birefringence": 0.015, "reflectance_below_the_gap": 0.075, "electronic_polarisability_Å3_per_formula_unit": 10.3, "static_permittivity_tensor": [[7.56, 0, -0.24], [0, 6.76, 0], [-0.24, 0, 6.84]], "electronic_permittivity_tensor": [[3.09, 0, 0.02], [0, 3.1, 0], [0.02, 0, 3.05]], "born_charges_e": [{"site": "Na", "mean": 1.1, "tensor": [[1.07, 0, -0.02], [0, 1.12, 0], [-0.01, 0, 1.12]]}, {"site": "Cr", "mean": 3.19, "tensor": [[3.21, 0, -0.1], [0, 3.26, 0], [-0.13, 0, 3.09]]}, {"site": "Si", "mean": 3.53, "tensor": [[3.47, -0.67, 0.15], [-0.39, 3.59, -0.25], [0.18, -0.05, 3.52]]}, {"site": "O1", "mean": -1.89, "tensor": [[-2.19, 0.53, -0.31], [0.54, -1.47, -0.23], [-0.3, -0.21, -2.01]]}, {"site": "O2", "mean": -1.91, "tensor": [[-1.88, 1.05, -0.04], [0.9, -2.56, 0.11], [0, 0.07, -1.29]]}, {"site": "O3", "mean": -1.87, "tensor": [[-1.55, -0.26, 0.27], [-0.21, -1.74, 0.7], [0.2, 0.73, -2.32]]}], "infrared_active_frequencies_cm-1": [133, 162, 218, 229, 249, 267, 297, 304, 320, 324, 389, 392, 405, 413, 486, 495, 498, 557, 564, 640, 741, 867, 880, 974, 1012, 1027, 1051], "permittivity_that_each_adds": [0.41, 0.08, 0.05, 0.28, 0.08, 0.02, 0.06, 0.0, 0.42, 0.0, 0.12, 0.03, 0.16, 0.23, 0.31, 0.62, 0.0, 0.04, 0.1, 0.08, 0.01, 0.01, 0.31, 0.21, 0.18, 0.06, 0.09], "other_optical_frequencies_cm-1": [121, 139, 175, 191, 199, 205, 235, 254, 292, 297, 319, 334, 335, 372, 380, 404, 416, 480, 517, 538, 546, 560, 679, 765, 867, 951, 977, 994, 1034, 1059], "highest_polar_longitudinal_frequency_cm-1": 1175}, "measured": ["Measured: highest zone-centre phonon 1055 cm⁻¹ (powder, 295 K, Raman scattering).", "Measured: refractive index 1.781 (at 589 nm, greatest principal value).", "Measured: refractive index 1.766 (ureyite, at 589 nm, least principal value, synthetic, hydrothermal at 20 kbar).", "Measured: refractive index 1.764 (at 589 nm, greatest principal value)."], "structure": {"cell": {"a": 9.593, "b": 8.714, "c": 5.28, "beta": 107.68}, "sites": [["Na", "4e", 0, 0.2006, 0.25], ["Cr", "4e", 0, 0.5924, 0.25], ["Si", "8f", 0.2072, 0.0916, 0.7648], ["O", "8f", 0.114, 0.4201, 0.1375], ["O", "8f", 0.1393, 0.2589, 0.6944], ["O", "8f", 0.1467, 0.0097, 0.9899]], "relaxed_in": "r²SCAN+U (U = 1 eV on Cr)", "starting_structure": "a measured one from the Crystallography Open Database"}, "ground_state": {"method": "r²SCAN+U", "program": "dft", "energy_above_hull_meV_per_atom": 0, "magnetic_order": "ferromagnetic", "kind_of_order_is_decided_in_this_method": false}, "notes_on_the_results": {"notes": ["Of the 3.97 that the ions add to the mean permittivity, 0.62 comes from the vibration at 495 cm⁻¹ (kinetic energy 72% O, 18% Cr and 11% Si), 0.42 from that at 320 cm⁻¹ (60% O, 23% Cr and 17% Si) and 0.41 from that at 133 cm⁻¹ (71% Na and 20% O). The polar vibrations' mean frequency, weighted by what each adds and taken over inverse squares, is 288 cm⁻¹.", "The lowest optical vibration's kinetic energy is 86% Na, and the highest one's 85% O and 15% Si.", "The structure's symmetry forbids piezoelectricity.", "For comparison, the crystal was relaxed again and calculated wholly in PBEsol, with a U of 2.8 eV on Cr. Its volume there is 0.3% larger. Its gap on the k-mesh is then 2.74 eV. That gives a mean electronic permittivity of 3.48 and a static one of 7.66, with the lowest vibration at 117 cm⁻¹. That relaxation, and any run in PBEsol with phonons or Berry phases, count in this record's times, but not in its values.", "The remaining notes are on the crystal's structure and ground state.", "The magnetic order is undecided, since the lowest states are too close to rank with confidence.", "The gap depends on the order: in r²SCAN+U and on the same k-points, another state, with opposed spins and no net moment, has a gap that is 0.12 eV wider."]}, "run_times": {"this_property": ["r²SCAN+U finite-difference Γ-point phonons with their ground state (20 atoms, 45 k-points, spin-polarised): 3.6 min on 16 vCPUs (Intel Xeon).", "r²SCAN+U single point with Berry-phase polarisation, 31 runs (20 atoms, 80 k-points, spin-polarised): 6 to 41 s each on 16 vCPUs, summing to 8.1 min.", "HSE06 single point (20 atoms, 12 k-points, spin-polarised): 9 s on 16 vCPUs (AMD EPYC).", "HSE06 DFPT permittivity and Born charges with their ground state (20 atoms, 12 k-points, further k-points of its own for the field's response, spin-polarised): 1.9 min on 16 vCPUs (AMD EPYC).", "PBEsol+U single point (20 atoms, 45 k-points, spin-polarised): 13 s on 4 vCPUs (AMD EPYC).", "PBEsol+U single point (20 atoms, 175 k-points, spin-polarised): 10 s on 16 vCPUs (AMD EPYC).", "PBEsol+U relaxation (20 atoms, 45 k-points, spin-polarised, 5 steps): 10 s on 16 vCPUs (AMD EPYC).", "PBEsol+U single point with band energies, 3 runs (20 atoms, 175 k-points, spin-polarised): from 9 s (bands at 17 k-points) to 21 s (bands at 107 k-points) on 16 vCPUs (AMD EPYC), summing to 50 s.", "PBEsol+U DFPT Γ-point phonons, permittivity and Born charges with their ground state (20 atoms, 75 k-points, further k-points of its own for the field's response, spin-polarised): 44 s on 16 vCPUs (AMD EPYC).", "Together these used 4.2 vCPU-hours."]}}